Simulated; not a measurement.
{"material": "amorphous Zn₃₉In₃₁Zr₃₀ oxide", "nominal_atomic_percent": {"In": 12.63, "O": 59.27, "Zn": 15.89, "Zr": 12.22}, "how_its_cells_were_made": "The learned potential PET-MAD-S 1.6 cooled 6 melts of about 98 atoms (starting temperature 3500 to 4200 K) at 77 to 250 K/ps, with its pressure corrected to DFT's, to 45% of their starting temperature, and then to 300 K in a few ps. VASP, in r²SCAN+rVV10 without spin, then relaxed each glass's atoms and volume at 0 K. Springs kept the hot anions from pairing. So fast a quench leaves more disorder than a real glass has, and the composition may really crystallise or unmix.", "cell": "Number 3 of 6. One cell's values scatter about the glass's.", "atoms_in_the_cell": {"In": 14, "O": 61, "Zn": 16, "Zr": 12}, "structure": {"method": "A learned potential's quench, last relaxed in r²SCAN+rVV10 by our DFT code.", "cubic_cell_side_angstrom": 10.842, "positions_angstrom": {"In": [[10.16, 5.16, 2.26], [9.32, 4.14, 9.08], [9.79, 1.76, 0.99], [4.1, 1.29, 4.31], [6.52, 5.88, 7.63], [9.92, 10.28, 3.54], [0.57, 7.35, 4.65], [1.77, 10.35, 1.54], [7.66, 10.12, 1.26], [6.79, 6.88, 0.11], [2.73, 0.33, 7.18], [7.96, 7.52, 2.99], [5.21, 8.76, 7.53], [0.97, 1.77, 4.7]], "O": [[0.78, 9.1, 0.13], [3.39, 9.87, 0.18], [1.54, 6.97, 8.48], [10.33, 8.47, 6.18], [0.08, 3.54, 1.22], [8.99, 0.09, 10.58], [8.79, 3.88, 3.25], [4.4, 1.66, 6.4], [7.41, 5.08, 9.43], [0.13, 3.67, 4.83], [8.57, 2.93, 10.58], [10.18, 0.63, 5.27], [6.64, 6.84, 4.49], [8.19, 9.23, 4.34], [5.49, 4.07, 7.44], [0.87, 0.1, 8.18], [8.62, 6.38, 1.25], [7.32, 1.22, 5.47], [2.55, 2.75, 3.51], [5.56, 7.12, 9.19], [3.14, 4.7, 9.09], [5.54, 5.23, 0.68], [9.53, 6.45, 4.01], [5.84, 10.8, 0.63], [3.97, 5.55, 3.42], [7.56, 3.73, 5.41], [3.48, 9.59, 8.33], [2.36, 0.2, 5.18], [3.64, 7.99, 2.8], [8.55, 0.89, 2.51], [7.32, 8.55, 7.41], [0.59, 1.0, 2.6], [0.62, 3.79, 9.1], [10.15, 6.08, 9.57], [2.58, 7.66, 5.33], [3.57, 1.75, 0.79], [3.45, 10.64, 2.82], [5.38, 3.08, 4.13], [1.25, 5.78, 3.34], [6.45, 2.95, 1.77], [0.57, 6.48, 0.95], [9.34, 8.94, 1.89], [5.96, 0.65, 3.38], [8.51, 6.17, 6.86], [1.77, 2.34, 6.8], [0.85, 9.07, 3.37], [6.38, 8.32, 1.78], [5.07, 9.24, 5.33], [0.89, 1.25, 0.06], [2.93, 6.94, 10.83], [4.79, 6.81, 6.64], [3.17, 1.64, 8.86], [2.52, 4.55, 0.97], [5.61, 2.23, 9.76], [5.98, 10.44, 8.76], [9.56, 3.45, 7.13], [8.95, 0.3, 7.77], [0.2, 5.85, 6.29], [9.94, 8.7, 8.96], [2.77, 4.7, 6.29], [7.96, 8.49, 10.44]], "Zn": [[1.19, 1.93, 9.03], [8.17, 7.93, 5.81], [4.66, 9.39, 1.73], [0.74, 3.99, 6.82], [5.17, 1.39, 1.76], [8.89, 1.72, 6.49], [10.48, 10.29, 6.83], [10.78, 10.48, 9.8], [2.41, 4.52, 4.41], [2.77, 6.55, 6.98], [2.47, 8.59, 9.78], [6.09, 2.7, 6.19], [5.22, 4.35, 2.62], [6.63, 10.32, 4.83], [4.34, 5.84, 10.02], [2.68, 9.38, 4.22]], "Zr": [[9.25, 4.7, 5.27], [1.41, 5.45, 10.06], [4.71, 7.27, 4.59], [1.96, 2.66, 1.5], [6.63, 3.53, 10.67], [9.95, 7.86, 0.16], [3.62, 3.35, 7.6], [4.51, 0.45, 9.91], [10.35, 7.1, 7.74], [2.63, 6.41, 1.97], [7.94, 9.91, 8.86], [7.36, 2.42, 3.69]]}}, "density": {"method": "The volume that VASP's r²SCAN+rVV10 gave after the learned potential's quench.", "known_error": "It was 4% from the measured density (root mean square) in 45 oxide glasses and dense films.", "g_per_cm3": 6.15}, "thermal_conductivity": {"method": "Calculated by the harmonic theory of Allen and Feldman, in r²SCAN+rVV10 without spin, by our plane-wave PAW DFT code. That relaxed the cell's atoms again at its volume, to 0.003 eV/Å, and found its force constants by perturbation theory, at 500 eV and Γ. They were interpolated to 4×4×4 wavevectors, with the long-ranged forces of the Born charges. A mode's diffusivity sums its couplings to the others by the heat flux, and we gave that sum's delta function a Gaussian's standard deviation of 0.97 meV, which is four spacings of the lower half of the modes. The modes have Bose–Einstein statistics, and the structure is frozen at every temperature. Anharmonicity, the long free paths of sound waves, any electrons' heat and a film's interfaces are left out.", "known_error": "It usually reads low, and it failed its check on films. For about 55 bulk oxide glasses at room temperature, it gave a median 0.8 of the measured value, and 0.65 to 1.1 for eight in ten. About a quarter of those were measured as diffusivities, which we multiplied by our own heat capacities. For 19 oxide and nitride films the median was 0.8 too, but that range was 0.5 to 1.6, and it predicted the changes between one laboratory's films no better than assuming none. In–Zn and In–Ga–Zn oxides read 0.45 to 0.75, and no oxide of Hf or Zr could be checked. Other temperatures are nearly unchecked, and the cold values can be much lower still, as Si₃N₄'s was at 100 K.", "at_300_k_w_per_m_k": 0.962, "along_x_y_and_z_at_300_k_w_per_m_k": [1.04, 0.886, 0.964], "by_temperature_w_per_m_k": {"100 K": 0.505, "150 K": 0.691, "200 K": 0.819, "250 K": 0.904, "300 K": 0.962, "400 K": 1.03, "500 K": 1.07, "600 K": 1.09}}, "dielectric_response": {"method": "Perturbation theory in r²SCAN+rVV10 by our DFT code, on a shifted 2×2×2 mesh, with the ions' part from the harmonic modes at Γ. One soft mode can dominate that part in a cell.", "known_error": "These weren't themselves checked against measurements. In 356 oxide cells both constants were a median 2% above those of a method in VASP, whose static constant erred by about 25% against measured oxides. That one was 1.6 to 1.8 times too high for five of nine films with much La or Zr, and only 0.4 to 0.6 of the four highest measured constants, those of Nb₂O₅, SrTa₂O₆, LaLuO₃ and a bismuth borate.", "electronic_dielectric_constant": 4.46, "static_dielectric_constant": 19.2, "mean_born_charges_e": {"In": 3.36, "O": -2.34, "Zn": 2.2, "Zr": 5.02}}, "notes_on_the_results": {"remarks": ["1 of the 6 melts showed Bragg peaks at first, and ended amorphous only when cooled again, faster."]}, "run_times": ["r²SCAN+rVV10 relaxation, perturbation theory with a field and Allen–Feldman sums in our DFT code (103 atoms): 630 s on 16 vCPUs (AMD EPYC)."]}